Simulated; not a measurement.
{"formula": "K3CuPd2F9", "space_group": "C2/m", "property": "magnetic ground state among collinear orders", "method": {"name": "r²SCAN+U (U = 3 eV on Cu)", "program": "dft", "known_error": "It can choose the wrong order, or give one to a crystal that really has none, and on three antiferromagnets of divalent Cu in our tests, r²SCAN with a U made the strongest coupling 1.3 to 1.9 times the measured one. Its competing phases and elements may have used any of our builds. Put on one zero, their energies agreed within 0.13 meV per atom in nine of ten, but about one magnetic run in fifty ended in another state."}, "notes": ["The moments are spins alone, and a site's is that within a sphere whose radius is about 0.4 of its atom's shortest bond.", "A label such as F4 counts that element's sites, in the structure's order.", "Where Cu is beyond divalent, the gap and the moments can be false: r²SCAN with a U gave both to LaCuO₃, whose films are paramagnetic metals (Wang et al., arXiv:2504.07369, 2025).", "With a U, an order of the d orbitals can distort a crystal far more than it really does."], "caution": "Some of these results are doubtful; see the notes after them.", "structure": {"cell": {"a": 10.17, "b": 5.959, "c": 7.255, "beta": 91.62}, "sites": [["K", "2a", 0, 0, 0], ["K", "4i", 0.3374, 0, 0.3338], ["Cu", "2c", 0, 0, 0.5], ["Pd", "4i", 0.3286, 0, 0.8252], ["F", "2b", 0, 0.5, 0], ["F", "4e", 0.25, 0.25, 0], ["F", "4i", 0.1418, 0, 0.6732], ["F", "8j", 0.0933, 0.2449, 0.3487]], "relaxed_in": "r²SCAN+U (U = 3 eV on Cu)", "starting_structure": "a calculated one from the Alexandria database"}, "values": {"magnetic_order": "antiferromagnetic", "kind_of_order_is_decided_in_this_method": true, "net_moment_μB_per_formula_unit": 0.0, "site_moments_μB": {"Cu": [0.74, -0.74], "Pd": [1.26, -1.26], "F4": [0.05, -0.05]}, "list_of_orders": [{"order": "the ground state's order (spins opposed in all of the Cu–Pd pairs at 4.02 Å, all at 4.21 Å and all of the Pd–Pd pairs at 4.31 Å)", "energy_meV_per_magnetic_atom": -133}, {"order": "spins opposed in half of the Cu–Pd pairs at 4.02 Å, half at 4.21 Å and all of the Pd–Pd pairs at 4.31 Å", "energy_meV_per_magnetic_atom": -104}, {"order": "spins opposed in all of the Cu–Pd pairs at 4.02 Å, half at 4.21 Å and 2/3 of the Pd–Pd pairs at 4.31 Å", "energy_meV_per_magnetic_atom": -90}, {"order": "Cu opposed to Pd (spins opposed in all of the Cu–Pd pairs at 4.02 Å, all at 4.21 Å and none of the Pd–Pd pairs at 4.31 Å)", "energy_meV_per_magnetic_atom": 0}]}, "ground_state": {"method": "r²SCAN+U", "program": "dft", "energy_above_hull_meV_per_atom": 16}, "notes_on_the_results": {"notes": ["By their coarse meshes of k-points, the list's energies can be several meV off.", "The crystal's relaxation began in space group P-3m1 with 15 atoms in the primitive cell, and didn't keep that symmetry.", "Spins are opposed in all of the Cu–Pd pairs at 4.04 Å and in all at 4.21 Å. The spins form alternating (001) layers, 2.4 to 2.5 Å apart. The pairs that F bridges at over 140° are Cu–F–Pd at 4.04 Å (169°) and 4.21 Å (174°), all opposed; and Pd–F–Pd at 4.25 Å (180°), all opposed.", "This is the lowest state found from 14 collinear starts. The list's distances and energies, per Cu or Pd atom, are from rougher runs with fewer k-points, on the structure relaxed from parallel spins. With the two compared states relaxed and with the full k-points, this state lies 140 meV per Cu or Pd atom below the state that parallel spins led to. Some spins of a parallel start turned over by themselves, so there is no relaxed parallel state to compare with. The list leaves out further states, from −67 up.", "The electrons with a U may settle in several states, and this is the lowest that a search found in this cell. The orbitals with a U have less symmetry than the starting structure, and the atoms were free to follow.", "The crystal has moments on Pd, which has no U, and in our tests on such compounds the gap in r²SCAN+U was typically a third of HSE06's."]}}